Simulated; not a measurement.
{"series": "the reactions of one O vacancy (at O222, a vacancy of O) in a stack of amorphous ZrO₂ on amorphous SiO₂, by the reagent", "what_changes": "the reagent", "about": "These values are gathered from the members' own records, and the series may have further members that aren't given here. A pair of members is compared in the methods that have both. The methods disagree on it if two put it in opposite orders, each by more than any stated margin, and it's otherwise too close to tell if one is within that margin. Signs are counted likewise. A percentage is null where the mean size is within the margin. Agreement between methods doesn't show that they're right.", "quantities": [{"quantity": "the barrier from the start, in eV", "methods_and_checks": [{"for": ["H that leaves", "a proton that strips its H"], "about": "Plane-wave PAW DFT, with waves that fade out about a cutoff of 510 eV and end at 561, the one k-point (¼, ¼, ¼) and 0.01 eV of Gaussian smearing. A learned potential proposed each route, and r²SCAN and HSE06 each relaxed its ends and its elastic band, unless a member's note says otherwise. The other hybrids are single points on HSE06's path, and the other functionals on r²SCAN's. Each member has its own lowest route, so the partner atoms can differ, as well as what the series changes. A route has a start and an end. Each is this route's own local minimum, with the reactants or the products side by side, and their lowest form can lie well under it. Against 10 measured activation energies of H₂'s reaction with dangling bonds and of the H's loss, with zero-point terms, HSE06 was 0.35 eV off on average (16% of their size). That missed our marks, but beat predicting no change between like cases. The others' mean misses were: HISS 0.36 eV (17%), r²SCAN 0.39 eV (18%). At the Si and Ge of a channel, its barriers counted from H₂ in the gas were on average 0.33 eV too low (21%), and its energies to free an H atom 0.48 eV too high (18%). Some of the measured barriers count from H₂ dissolved in the oxide, which could move that first error by 0.1 eV (6%) either way. Those are all in Si, SiGe, SiC or SiO₂, and no other material's, passivant's or step's energy was checked."}, {"for": ["H₂"], "about": "Plane-wave PAW DFT, with waves that fade out about a cutoff of 510 eV and end at 561, the one k-point (¼, ¼, ¼) and 0.01 eV of Gaussian smearing. A learned potential proposed each route, and r²SCAN and HSE06 each relaxed its ends and its elastic band, unless a member's note says otherwise. The other hybrids are single points on HSE06's path, and the other functionals on r²SCAN's. Each member has its own lowest route, so the partner atoms can differ, as well as what the series changes. A route has a start and an end. Each is this route's own local minimum, with the reactants or the products side by side, and their lowest form can lie well under it. A site alone was relaxed once from the clean stack's structure, with no search for lower forms. Against 10 measured activation energies of H₂'s reaction with dangling bonds and of the H's loss, with zero-point terms, HSE06 was 0.35 eV off on average (16% of their size). That missed our marks, but beat predicting no change between like cases. The others' mean misses were: HISS 0.36 eV (17%), r²SCAN 0.39 eV (18%). At the Si and Ge of a channel, its barriers counted from H₂ in the gas were on average 0.33 eV too low (21%), and its energies to free an H atom 0.48 eV too high (18%). Some of the measured barriers count from H₂ dissolved in the oxide, which could move that first error by 0.1 eV (6%) either way. Those are all in Si, SiGe, SiC or SiO₂, and no other material's, passivant's or step's energy was checked."}], "members": [{"member": "H that leaves", "note": "The step is H in the O vacancy → the vacancy + H on a nearby anion, in a cell of charge +1. In HSE06 and r²SCAN the program warned that an end may lie above its minimum, which would make the barrier from it too low. In HSE06 the path passes a well of at least 0.23 eV, so it is more than one step, and only one of its tops was climbed. In r²SCAN an atom over 5 Å away moves by over 0.4 Å between the ends, so the energies may include a change in the stack itself. In r²SCAN the path passes a well of at least 0.26 eV, so it is more than one step, and only one of its tops was climbed. In r²SCAN the path dips at least 0.07 eV under its start on that side of the top, so the barrier from that dip is higher. In r²SCAN another route's end, with the products placed otherwise, lies 0.39 eV under this one's, so the barrier from there is that much higher.", "HSE06": 2.65, "HISS": 2.84, "r²SCAN": 2.57}, {"member": "H₂", "note": "The step is the O vacancy + H₂ → 2 H on its cations. In HSE06 and r²SCAN the step between the relaxed ends differs from its name, as O44–Si136 also forms. In HSE06 and r²SCAN the start's H₂ is stretched, so it is bound to the site and not free. In HSE06 and r²SCAN an atom over 5 Å away moves by over 0.4 Å between the ends, so the energies may include a change in the stack itself. The two paths differ in whether Zr35–O43 changes, so some of the functionals' spread may come from that.", "HSE06": 0.12, "HISS": 0.16, "r²SCAN": 0.07, "r²SCAN+rVV10": 0.07, "RPBE": 0.15}, {"member": "a proton that strips its H", "note": "The step is H in the O vacancy + H on a nearby anion → the vacancy + H₂, in a cell of charge +2. In HSE06 and r²SCAN the program warned that an end may lie above its minimum, which would make the barrier from it too low. In HSE06 the path passes a well of at least 0.24 eV, so it is more than one step, and only one of its tops was climbed. The two paths differ in whether Zr39–O105 and Zr24–O77 change, so some of the functionals' spread may come from that.", "r²SCAN": 0.48}]}, {"quantity": "the reverse barrier, in eV", "methods_and_checks": [{"for": ["H that leaves", "a proton that strips its H"], "about": "Plane-wave PAW DFT, with waves that fade out about a cutoff of 510 eV and end at 561, the one k-point (¼, ¼, ¼) and 0.01 eV of Gaussian smearing. A learned potential proposed each route, and r²SCAN and HSE06 each relaxed its ends and its elastic band, unless a member's note says otherwise. The other hybrids are single points on HSE06's path, and the other functionals on r²SCAN's. Each member has its own lowest route, so the partner atoms can differ, as well as what the series changes. A route has a start and an end. Each is this route's own local minimum, with the reactants or the products side by side, and their lowest form can lie well under it. Against 10 measured activation energies of H₂'s reaction with dangling bonds and of the H's loss, with zero-point terms, HSE06 was 0.35 eV off on average (16% of their size). That missed our marks, but beat predicting no change between like cases. The others' mean misses were: HISS 0.36 eV (17%), r²SCAN 0.39 eV (18%). At the Si and Ge of a channel, its barriers counted from H₂ in the gas were on average 0.33 eV too low (21%), and its energies to free an H atom 0.48 eV too high (18%). Some of the measured barriers count from H₂ dissolved in the oxide, which could move that first error by 0.1 eV (6%) either way. Those are all in Si, SiGe, SiC or SiO₂, and no other material's, passivant's or step's energy was checked."}, {"for": ["H₂"], "about": "Plane-wave PAW DFT, with waves that fade out about a cutoff of 510 eV and end at 561, the one k-point (¼, ¼, ¼) and 0.01 eV of Gaussian smearing. A learned potential proposed each route, and r²SCAN and HSE06 each relaxed its ends and its elastic band, unless a member's note says otherwise. The other hybrids are single points on HSE06's path, and the other functionals on r²SCAN's. Each member has its own lowest route, so the partner atoms can differ, as well as what the series changes. A route has a start and an end. Each is this route's own local minimum, with the reactants or the products side by side, and their lowest form can lie well under it. A site alone was relaxed once from the clean stack's structure, with no search for lower forms. Against 10 measured activation energies of H₂'s reaction with dangling bonds and of the H's loss, with zero-point terms, HSE06 was 0.35 eV off on average (16% of their size). That missed our marks, but beat predicting no change between like cases. The others' mean misses were: HISS 0.36 eV (17%), r²SCAN 0.39 eV (18%). At the Si and Ge of a channel, its barriers counted from H₂ in the gas were on average 0.33 eV too low (21%), and its energies to free an H atom 0.48 eV too high (18%). Some of the measured barriers count from H₂ dissolved in the oxide, which could move that first error by 0.1 eV (6%) either way. Those are all in Si, SiGe, SiC or SiO₂, and no other material's, passivant's or step's energy was checked."}], "members": [{"member": "H that leaves", "note": "The step is H in the O vacancy → the vacancy + H on a nearby anion, in a cell of charge +1. In HSE06 and r²SCAN the program warned that an end may lie above its minimum, which would make the barrier from it too low. In HSE06 the path passes a well of at least 0.23 eV, so it is more than one step, and only one of its tops was climbed. In r²SCAN an atom over 5 Å away moves by over 0.4 Å between the ends, so the energies may include a change in the stack itself. In r²SCAN the path passes a well of at least 0.26 eV, so it is more than one step, and only one of its tops was climbed. In r²SCAN the path dips at least 0.07 eV under its start on that side of the top, so the barrier from that dip is higher. In r²SCAN another route's end, with the products placed otherwise, lies 0.39 eV under this one's, so the barrier from there is that much higher.", "HSE06": 0.28, "HISS": 0.33, "r²SCAN": 0.12}, {"member": "H₂", "note": "The step is the O vacancy + H₂ → 2 H on its cations. In HSE06 and r²SCAN the step between the relaxed ends differs from its name, as O44–Si136 also forms. In HSE06 and r²SCAN the start's H₂ is stretched, so it is bound to the site and not free. In HSE06 and r²SCAN an atom over 5 Å away moves by over 0.4 Å between the ends, so the energies may include a change in the stack itself. The two paths differ in whether Zr35–O43 changes, so some of the functionals' spread may come from that.", "HSE06": 1.62, "HISS": 1.79, "r²SCAN": 1.64, "r²SCAN+rVV10": 1.64, "RPBE": 1.57}, {"member": "a proton that strips its H", "note": "The step is H in the O vacancy + H on a nearby anion → the vacancy + H₂, in a cell of charge +2. In HSE06 and r²SCAN the program warned that an end may lie above its minimum, which would make the barrier from it too low. In HSE06 the path passes a well of at least 0.24 eV, so it is more than one step, and only one of its tops was climbed. The two paths differ in whether Zr39–O105 and Zr24–O77 change, so some of the functionals' spread may come from that."}]}, {"quantity": "the reaction energy, in eV", "methods_and_checks": [{"for": ["H that leaves", "a proton that strips its H"], "about": "Plane-wave PAW DFT, with waves that fade out about a cutoff of 510 eV and end at 561, the one k-point (¼, ¼, ¼) and 0.01 eV of Gaussian smearing. A learned potential proposed each route, and r²SCAN and HSE06 each relaxed its ends and its elastic band, unless a member's note says otherwise. The other hybrids are single points on HSE06's path, and the other functionals on r²SCAN's. Each member has its own lowest route, so the partner atoms can differ, as well as what the series changes. A route has a start and an end. Each is this route's own local minimum, with the reactants or the products side by side, and their lowest form can lie well under it. Against 10 measured activation energies of H₂'s reaction with dangling bonds and of the H's loss, with zero-point terms, HSE06 was 0.35 eV off on average (16% of their size). That missed our marks, but beat predicting no change between like cases. The others' mean misses were: HISS 0.36 eV (17%), r²SCAN 0.39 eV (18%). At the Si and Ge of a channel, its barriers counted from H₂ in the gas were on average 0.33 eV too low (21%), and its energies to free an H atom 0.48 eV too high (18%). Some of the measured barriers count from H₂ dissolved in the oxide, which could move that first error by 0.1 eV (6%) either way. Those are all in Si, SiGe, SiC or SiO₂, and no other material's, passivant's or step's energy was checked."}, {"for": ["H₂"], "about": "Plane-wave PAW DFT, with waves that fade out about a cutoff of 510 eV and end at 561, the one k-point (¼, ¼, ¼) and 0.01 eV of Gaussian smearing. A learned potential proposed each route, and r²SCAN and HSE06 each relaxed its ends and its elastic band, unless a member's note says otherwise. The other hybrids are single points on HSE06's path, and the other functionals on r²SCAN's. Each member has its own lowest route, so the partner atoms can differ, as well as what the series changes. A route has a start and an end. Each is this route's own local minimum, with the reactants or the products side by side, and their lowest form can lie well under it. A site alone was relaxed once from the clean stack's structure, with no search for lower forms. Against 10 measured activation energies of H₂'s reaction with dangling bonds and of the H's loss, with zero-point terms, HSE06 was 0.35 eV off on average (16% of their size). That missed our marks, but beat predicting no change between like cases. The others' mean misses were: HISS 0.36 eV (17%), r²SCAN 0.39 eV (18%). At the Si and Ge of a channel, its barriers counted from H₂ in the gas were on average 0.33 eV too low (21%), and its energies to free an H atom 0.48 eV too high (18%). Some of the measured barriers count from H₂ dissolved in the oxide, which could move that first error by 0.1 eV (6%) either way. Those are all in Si, SiGe, SiC or SiO₂, and no other material's, passivant's or step's energy was checked."}], "members": [{"member": "H that leaves", "note": "The step is H in the O vacancy → the vacancy + H on a nearby anion, in a cell of charge +1. In HSE06 and r²SCAN the program warned that an end may lie above its minimum, which would make the barrier from it too low. In HSE06 the path passes a well of at least 0.23 eV, so it is more than one step, and only one of its tops was climbed. In r²SCAN an atom over 5 Å away moves by over 0.4 Å between the ends, so the energies may include a change in the stack itself. In r²SCAN the path passes a well of at least 0.26 eV, so it is more than one step, and only one of its tops was climbed. In r²SCAN the path dips at least 0.07 eV under its start on that side of the top, so the barrier from that dip is higher. In r²SCAN another route's end, with the products placed otherwise, lies 0.39 eV under this one's, so the barrier from there is that much higher.", "HSE06": 2.37, "HISS": 2.51, "r²SCAN": 2.45}, {"member": "H₂", "note": "The step is the O vacancy + H₂ → 2 H on its cations. In HSE06 and r²SCAN the step between the relaxed ends differs from its name, as O44–Si136 also forms. In HSE06 and r²SCAN the start's H₂ is stretched, so it is bound to the site and not free. In HSE06 and r²SCAN an atom over 5 Å away moves by over 0.4 Å between the ends, so the energies may include a change in the stack itself. The two paths differ in whether Zr35–O43 changes, so some of the functionals' spread may come from that.", "HSE06": -1.5, "HISS": -1.63, "r²SCAN": -1.57, "r²SCAN+rVV10": -1.57, "RPBE": -1.42}, {"member": "a proton that strips its H", "note": "The step is H in the O vacancy + H on a nearby anion → the vacancy + H₂, in a cell of charge +2. In HSE06 and r²SCAN the program warned that an end may lie above its minimum, which would make the barrier from it too low. In HSE06 the path passes a well of at least 0.24 eV, so it is more than one step, and only one of its tops was climbed. The two paths differ in whether Zr39–O105 and Zr24–O77 change, so some of the functionals' spread may come from that."}]}]}